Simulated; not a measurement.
{"formula": "Na2HgAuBr6", "space_group": "P1", "property": "magnetic ground state among collinear orders", "method": {"name": "r²SCAN+rVV10", "program": "dft", "known_error": "On insulators without a U in our tests, it told rightly whether a magnet has a net moment or is an antiferromagnet in 124 of 135, missed measured ordered moments by 0.4 μB on average, and gave an order to 9 of 22 that really have none. Its competing phases and elements may have used any of our builds. Put on one zero, their energies agreed within 0.13 meV per atom in nine of ten, but about one magnetic run in fifty ended in another state."}, "notes": ["The moments are spins alone, and a site's is that within a sphere whose radius is about 0.4 of its atom's shortest bond.", "A label such as Br1 counts that element's sites, in the structure's order.", "The values with spin–orbit coupling rest on a further run, with no atom moved and the spins started along c. All the others leave it out.", "Without a U, the gap in r²SCAN+rVV10 of a compound with moments on an open d shell can be several times too narrow."], "caution": "Some of these results are doubtful; see the notes after them.", "values": {"magnetic_order": "antiferromagnetic", "kind_of_order_is_decided_in_this_method": true, "net_moment_μB_per_formula_unit": 0.0, "site_moments_μB": {"Au": [0.37, -0.37], "Br1": [0.1, -0.1], "Br2": [0.11, -0.11], "Br4": [0.1, -0.1], "Br5": [0.1, -0.1]}, "with_spin_orbit": {"sizes_of_spin_moments_μB": {"Au": 0.37}}, "without_it_on_the_same_k_points": {"sizes_of_spin_moments_μB": {"Au": 0.37}}, "list_of_orders": [{"order": "the ground state's order (spins opposed in all of the Au–Au pairs at 6.88 Å, none at 7.13 Å and none at 7.52 Å)", "energy_meV_per_magnetic_atom": -3.9}, {"order": "spins opposed in none of the Au–Au pairs at 6.88 Å, all at 7.13 Å and none at 7.52 Å", "energy_meV_per_magnetic_atom": -3.4}, {"order": "spins opposed in none of the Au–Au pairs at 6.88 Å, none at 7.13 Å and all at 7.52 Å", "energy_meV_per_magnetic_atom": -3.3}, {"order": "spins opposed in all of the Au–Au pairs at 6.88 Å, all at 7.13 Å and all at 7.52 Å", "energy_meV_per_magnetic_atom": -2.5}, {"order": "parallel spins", "energy_meV_per_magnetic_atom": 0}]}, "structure": {"cell": {"a": 6.877, "b": 7.128, "c": 7.522, "alpha": 68.42, "beta": 64.76, "gamma": 65.22}, "sites": [["Na", "1a", 0, 0, 0], ["Na", "1a", 0.4607, 0.5268, 0.5152], ["Hg", "1a", 0.1678, 0.1908, 0.4411], ["Au", "1a", 0.6562, 0.6813, 0.959], ["Br", "1a", 0.0158, 0.7868, 0.7247], ["Br", "1a", 0.2805, 0.603, 0.1908], ["Br", "1a", 0.391, 0.1076, 0.6697], ["Br", "1a", 0.5828, 0.9001, 0.2035], ["Br", "1a", 0.7414, 0.4171, 0.7578], ["Br", "1a", 0.9124, 0.2785, 0.2442]], "relaxed_in": "r²SCAN+rVV10", "starting_structure": "a calculated one from the Alexandria database"}, "ground_state": {"method": "r²SCAN+rVV10", "program": "dft", "energy_above_hull_meV_per_atom": 63}, "notes_on_the_results": {"notes": ["By their coarse meshes of k-points, the list's energies can be several meV off.", "Spins are opposed in all of the Au–Au pairs at 6.88 Å and in none at 7.13 Å. The spins form alternating (100) layers, 5.9 Å apart. With its spins parallel, the net moment is 1.00 μB per formula unit, which counts the spin outside the spheres too.", "This is the lowest state found from nine collinear starts. The list's distances and energies, per Au, are from rougher runs with fewer k-points, on the structure relaxed from parallel spins. With the full k-points, and relaxed only where that promised a gain, this state lies 4.0 meV per Au below parallel spins. Relaxing this order promised next to no gain, so its structure is the one to which the parallel start relaxed. The list leaves out further states, from −1.1 up."]}}